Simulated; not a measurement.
{"formula": "Cu2HgSnTe3S", "space_group": "Cm", "property": "lattice thermal conductivity", "of": {"temperature_K": 300}, "method": {"name": "the phonons' Boltzmann equation with three-phonon, four-phonon and isotope scattering but none by electrons, and wave-like tunnelling between branches, on forces from r²SCAN+rVV10", "program": "The DFT code, phono3py 4.13 and FourPhonon 1.3, with our own scripts for the force constants", "known_error": "In our test of r²SCAN near 300 K on 44 crystals that are bonded in three dimensions, it lay typically 13% above single crystals' measured values and 50% above polycrystals', and one in ten was off by a factor of 2. None of those was a metal or a magnet, or held hydrogen."}, "notes": ["Te and S are ordered here on sites with like surroundings, over which a real sample may mix them at random. The conductivity is the ordered model's. Scattering by disorder is left out, so the disordered alloy's may be several times lower, above all where it mixes unlike masses.", "The conductivity is a mean over directions, for the perfect lattice as it is at 0 K, whether or not that survives to this temperature.", "The force constants were fitted to the forces in 178 randomly displaced supercells, without the long-range forces of Born charges, which need a gap.", "The strongest bonds set the cubic forces' share, which says little of a loosely held atom.", "The carriers' medians are weighted by the heat that each mode carries, and that of the free path needn't be the product of the other two. These medians follow whichever modes still carry the heat, so more scattering can raise them.", "Branches are counted from the lowest at each wavevector.", "The phonons' mesh has 1,458 wavevectors, and a listed mode's share of the heat is that of all its equivalent wavevectors together. The modes nearest Γ also stand for the longer waves that the mesh misses, so their shares, and those of the lowest frequencies, depend on the mesh. The four-phonon rates are sampled at random, so the lifetime and share of a mode that is scattered mostly that way can be far off.", "Tunnelling between branches is in the conductivity, and is left out of the shares of the heat and of the medians.", "An element's sites are numbered in the order in which the structure lists them.", "The heat capacity and the diffusivity too are the vibrations' alone.", "The supercells' electrons are smeared by 0.2 eV, which weakens any anomaly that comes from the Fermi surface.", "Wavevectors q are in the reciprocal axes of the conventional cell.", "The values leave out spin–orbit coupling.", "The remaining notes are on the crystal's structure and ground state.", "r²SCAN+rVV10 puts Cu's and Ag's filled d levels too high, so such a compound's gap is typically 0.6 to 1.1 eV too narrow, and can close."], "structure": {"cell": {"a": 8.547, "b": 8.579, "c": 7.306, "beta": 125.2}, "sites": [["Cu", "4b", 0, 0.2237, 0], ["Hg", "2a", 0.4779, 0, 0.4662], ["Sn", "2a", 0.0054, 0, 0.4664], ["Te", "2a", 0.6053, 0, 0.1852], ["Te", "4b", 0.1349, 0.2475, 0.765], ["S", "2a", 0.1013, 0, 0.203]], "relaxed_in": "r²SCAN+rVV10", "starting_structure": "a calculated one from the Open Quantum Materials Database"}, "values": {"conductivity_W_per_m_K": 1.8, "conductivity_by_axis_W_per_m_K": {"a": 2.1, "b": 2.0, "c": 1.6}, "principal_conductivities_W_per_m_K": [1.4, 2.0, 2.1], "isotopically_pure_conductivity_W_per_m_K": 1.8, "conductivity_in_100_nm_grains_W_per_m_K": 1.1, "conductivity_by_axis_within_one_100_nm_grain_W_per_m_K": {"a": 1.3, "b": 1.2, "c": 0.91}, "frequency_below_which_heat_is_carried_in_100_nm_grains_cm-1": {"50%": 35, "90%": 82}, "percent_of_heat_by_the_lowest_three_branches_in_100_nm_grains": 51, "lattice_thermal_diffusivity_mm2_per_s": 1.3, "isochoric_heat_capacity_MJ_per_m3_K": 1.45, "heat_carriers": {"median_free_path_nm": 60, "median_speed_km_per_s": 1.6, "median_lifetime_ps": 38, "percent_of_heat_capacity_that_carries_half_the_heat": 0.42}, "frequency_below_which_heat_is_carried_cm-1": {"50%": 21, "90%": 67}, "percent_of_heat_by_frequency_cm-1": {"0 to 10": 15, "10 to 20": 30, "20 to 30": 21, "30 to 40": 6, "40 to 50": 8, "50 to 60": 6, "60 to 70": 4, "70 to 80": 3, "80 to 90": 3, "over 90": 4}, "percent_of_heat_by_branch": {"1": 30, "2": 26, "3": 14, "4": 6, "5": 6, "6": 3, "7 to 24": 15}, "modes_that_carry_the_most_heat": [{"branch": 2, "at": "q = (0, 1/9, 0)", "equivalent_wavevectors": 2, "frequency_cm-1": 9, "speed_km_per_s": 2.0, "lifetime_ps": 340, "percent_of_heat": 3.1}, {"branch": 1, "at": "q = (1/9, 0, 0)", "equivalent_wavevectors": 2, "frequency_cm-1": 8, "speed_km_per_s": 1.6, "lifetime_ps": 420, "percent_of_heat": 3.1}, {"branch": 2, "at": "q = (1/9, 0, 0)", "equivalent_wavevectors": 2, "frequency_cm-1": 8, "speed_km_per_s": 1.6, "lifetime_ps": 390, "percent_of_heat": 2.9}, {"branch": 1, "at": "q = (1/9, 1/9, 0)", "equivalent_wavevectors": 4, "frequency_cm-1": 11, "speed_km_per_s": 1.9, "lifetime_ps": 170, "percent_of_heat": 2.8}, {"branch": 1, "at": "q = (1/9, 1/9, −1/9)", "equivalent_wavevectors": 4, "frequency_cm-1": 10, "speed_km_per_s": 1.8, "lifetime_ps": 170, "percent_of_heat": 2.6}, {"branch": 3, "at": "q = (0, 0, 1/9)", "equivalent_wavevectors": 2, "frequency_cm-1": 21, "speed_km_per_s": 3.2, "lifetime_ps": 88, "percent_of_heat": 2.6}, {"branch": 3, "at": "q = (1/9, 0, 0)", "equivalent_wavevectors": 2, "frequency_cm-1": 19, "speed_km_per_s": 3.5, "lifetime_ps": 60, "percent_of_heat": 2.1}, {"branch": 2, "at": "q = (1/9, 0, −1/9)", "equivalent_wavevectors": 2, "frequency_cm-1": 9, "speed_km_per_s": 1.6, "lifetime_ps": 260, "percent_of_heat": 2.0}], "heat_capacity_weighted_anharmonic_linewidth_percent_of_frequency": 2.9, "cubic_forces_at_classical_thermal_displacements_percent_of_harmonic": 24, "four_phonon_percent_of_heat_carrying_phonons_scattering": 24, "tunnelling_percent_of_conductivity": 4}, "ground_state": {"method": "r²SCAN+rVV10", "program": "dft", "energy_above_hull_meV_per_atom": 35, "magnetic_order": "none"}, "notes_on_the_results": {"notes": ["The direction of the lowest principal value lies 3° from the normal to a and b.", "In r²SCAN+rVV10 the crystal has no gap, or one of under 0.1 eV. Heat that electrons carry, which is most of a good metal's, is left out, and so is their scattering of phonons. In our test, InAs, InSb and black phosphorus, whose calculated gaps are under 0.1 eV, came within 13% of their measured conductivities. Cu, TiC and θ-TaN came within 15% of the lattice's part in published calculations that have that scattering, but W was 4 times as high. Al was about 2 to 3.5 times as high as published even without it. TiN, HfN, TaC and NbC, which were checked for their high values, were 4 to 9 times as high as published lattice parts.", "The conductivity would be 33% higher without four-phonon scattering, and 1% lower in the relaxation-time approximation.", "Our own correction for the longest sound waves, which phono3py's mesh samples poorly, gives 15% of the conductivity.", "The grains' walls are taken to scatter every phonon. The conductivity in grains includes 0.07 W/(m K) of tunnelling, which was calculated again with the walls' scattering added to the modes' widths. The values by axis within one grain include tunnelling.", "Tunnelling isn't calculated again for the mean values without four-phonon scattering and with one isotope of each element, but is held at 0.07 W/(m K).", "By the fitted force constants, the lowest optical mode at Γ is 35 cm⁻¹, moving the atoms mostly along a, with 51% of its kinetic energy on Hg, 31% on Te (26% on Te2) and 17% on Cu; and the lowest mode of the waves that double the cell, at q = (0, 0, 1/2), is 25 cm⁻¹, moving the atoms mostly along a, with 56% of its kinetic energy on Hg, 25% on Te (18% on Te2) and 12% on Cu. Under 40 cm⁻¹ the fit can be off by tens of cm⁻¹, and can hide a weak instability. A mode can be low because its atoms are heavy, so these shares needn't show which atom is held most loosely.", "A separate calculation of its harmonic spectrum, by frozen waves, found no imaginary mode at its own wavevectors."]}, "run_times": {"this_property": ["Drawing of randomly displaced supercells: 1 s on 4 vCPUs (AMD EPYC).", "r²SCAN+rVV10 single point, 182 runs: from 16 s (32 atoms, 16 k-points) to 1.7 min (40 atoms, 60 k-points) on 16 vCPUs, summing to 91 min.", "phono3py and FourPhonon, phonon Boltzmann transport with three-phonon scattering and randomly sampled four-phonon processes, after a fit of force constants to given forces (8 atoms, 1,458 three-phonon q-points): 4.5 min on 16 vCPUs (AMD EPYC).", "Together these used 25 vCPU-hours."]}}